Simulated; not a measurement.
{"formula": "ScFe2B2C", "space_group": "I4/mmm", "property": "magnetic ground state among collinear orders", "method": {"name": "r²SCAN", "program": "dft", "known_error": "On metals of V to Ni other than oxides and halides in our tests, it told rightly whether a magnet has a net moment or is an antiferromagnet in 82 of 96, made strong magnets' net moments 14% too large on average, and gave moments to 13 of 22 that have no magnetic order. Its competing phases and elements may have used any of our builds. Put on one zero, their energies agreed within 0.13 meV per atom in nine of ten, but about one magnetic run in fifty ended in another state."}, "notes": ["The moments are spins alone, and a site's is that within a sphere whose radius is about 0.4 of its atom's shortest bond.", "r²SCAN puts the magnetic metals Cr, Fe and Co too low in energy beside many of their compounds, so one that has been made can seem unstable, most of all where that element is among its competing phases.", "Plain r²SCAN's moments in the antiferromagnetic metals that we tested were about right where the measured ones are large, but 1 to 2 μB too high where those are about 2 μB or less. Plain r²SCAN also gives moments, small or large, to many metals that have no magnetic order."], "caution": "Some of these results are doubtful; see the notes after them.", "values": {"magnetic_order": "antiferromagnetic", "kind_of_order_is_decided_in_this_method": true, "net_moment_μB_per_formula_unit": 0.0, "site_moments_μB": {"Fe": [2.07, -2.07], "B": [0.05, -0.05]}, "list_of_orders": [{"order": "the ground state's order (spins opposed in none of the Fe–Fe pairs at 2.36 Å and all at 5.56 Å)", "energy_meV_per_magnetic_atom": -46}, {"order": "spins opposed in none of the Fe–Fe pairs at 2.36 Å and half at 5.56 Å", "energy_meV_per_magnetic_atom": -33}, {"order": "parallel spins", "energy_meV_per_magnetic_atom": 0}, {"order": "spins opposed in half of the Fe–Fe pairs at 2.36 Å and half at 5.56 Å", "energy_meV_per_magnetic_atom": 106}, {"order": "spins opposed in all of the Fe–Fe pairs at 2.36 Å and none at 5.56 Å", "energy_meV_per_magnetic_atom": 372}]}, "structure": {"cell": {"a": 3.338, "c": 11.187}, "sites": [["Sc", "2a", 0, 0, 0], ["Fe", "4d", 0, 0.5, 0.25], ["B", "4e", 0, 0, 0.369], ["C", "2b", 0, 0, 0.5]], "relaxed_in": "r²SCAN", "starting_structure": "a guess, made by putting other elements into a structure that a learned potential had relaxed, and scaling its cell"}, "ground_state": {"method": "r²SCAN", "program": "dft", "energy_above_hull_meV_per_atom": 124}, "notes_on_the_results": {"notes": ["By their coarse meshes of k-points, the list's energies can be several meV off.", "Spins are parallel out to 5.28 Å, and opposed in all of the Fe–Fe pairs at 5.59 Å and in all at 6.07 Å. The spins form alternating (001) layers, 5.6 Å apart.", "This is the lowest state found from 16 collinear starts. The list's distances and energies, per Fe, are from rougher runs with fewer k-points, on the structure relaxed from parallel spins. With the two compared states relaxed and with the full k-points, this state lies 50 meV per Fe below parallel spins. The list leaves out further states, from +156 up."]}}